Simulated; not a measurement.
{"material": "amorphous Si₅₀B₃₄Zr₁₆ oxynitride with 5% N", "family": "silicate glasses and oxynitrides", "design": {"base": "Si", "second": "B", "second_percent": 34, "third": "Zr", "third_percent": 16, "fourth": null, "fourth_percent": 0, "nitrogen": 5}, "nominal_atomic_percent": {"B": 12.21, "N": 3.2, "O": 60.89, "Si": 17.95, "Zr": 5.74}, "method": "The learned potential PET-MAD-S 1.6 cooled 6 melts of about 101 atoms (starting temperature 4100 to 4500 K) at 110 to 120 K/ps, with its pressure corrected to DFT's, to 45% of their starting temperature, and then to 300 K in a few ps. r²SCAN+rVV10 then relaxed each glass's atoms and volume at 0 K. Springs kept the hot anions from pairing. So fast a quench leaves more disorder than a real glass has, and the composition may really crystallise or unmix. VASP then calculated the cells in r²SCAN+rVV10 at one k-point, without spin. A cell counts as relaxed if no force is over 0.15 eV/Å. A learned potential proposes how the ions follow a strain or a field, and directions in which it slides are pinned. That can leave one cell's modulus a fifth too high. The moduli are Voigt's averages, an upper bound. Neighbours are counted within 1.32 times the cation's usual distance to its three nearest anions, and their means are over the cations. The mean bond length averages each kind of bond's median. The formation energy is from the elements' crystals and molecules, whose runs had their own cutoff and k-meshes, with no correction. The electrons' responses are plain r²SCAN's. The spectrum is of independent electrons on a finer mesh, with the empty bands raised by HSE06's shift. Tauc's line is fitted where α is 30,000 to 200,000 per cm, and no gap is given where it ends well below the cells' lowest transitions. The index is at 633 nm, from ε∞ in a finite field, with that spectrum's dispersion.", "check_against_measurements": {"summary": "Against measurements on dense films and bulk glasses of oxides and oxynitrides, this method's mean error, and its root-mean-square error in a change, were: density 1% low and 5% (45 cases); Young's modulus 18% low and 21% (29 cases); index 1% high and 3% (34 cases); dielectric constant κ 3% low and 37% (76 cases); Tauc gap 13% low and 23% (31 cases, and 1 with no value). Over amorphous materials of all sorts, they were 1% high and 2% for 50 bond lengths, and 1% high and 13% for 53 coordination numbers. No formation energy or thermal conductivity was compared.", "properties": {"density": {"bar": "met", "least_change_taken_as_resolved": "12%"}, "Young's modulus": {"bar": "missed, with an error in a change of 21% (23% among films), against a bar of 11% and 64% for predicting no change", "least_change_taken_as_resolved": "26%"}, "refractive index": {"bar": "missed, with an error in a change of 4.1% among films, against a bar of 3.5% and 19% for predicting no change", "least_change_taken_as_resolved": "7%"}, "dielectric constant κ": {"bar": "missed, with an error in a change of 37% (45% among films), against a bar of 15% and 90% for predicting no change", "least_change_taken_as_resolved": "57%"}, "Tauc gap": {"bar": "missed, with an error in a change of 23%, against a bar of 9% and 39% for predicting no change", "least_change_taken_as_resolved": "26%"}, "mean bond length": {"bar": "missed, with an error in a change of 2.7% among films, against a bar of 2% and 22% for predicting no change", "least_change_taken_as_resolved": "4%"}, "mean coordination number": {"bar": "missed, with an error in a change of 13% (15% among films), against a bar of 10% and 69% for predicting no change", "least_change_taken_as_resolved": "17%"}}}, "density_g_per_cm3": {"mean": 2.668, "standard_error": 0.045, "cells": 6}, "youngs_modulus_gpa": {"mean": 57.283, "standard_error": 1.824, "cells": 4}, "refractive_index": {"mean": 1.616, "standard_error": 0.01, "cells": 4}, "static_dielectric_constant": {"mean": 5.722, "standard_error": 0.209, "cells": 4}, "tauc_gap_ev": {"mean": 5.528, "standard_error": 0.194, "cells": 4}, "mean_coordination": {"mean": 3.908, "standard_error": 0.028, "cells": 6}, "mean_bond_length_angstrom": {"mean": 1.66, "standard_error": 0.008, "cells": 6}, "formation_energy_ev_per_atom": {"mean": -2.807, "standard_error": 0.008, "cells": 6}, "reuss_lower_bound_on_youngs_modulus_gpa": 48.195, "neighbours": {"B": {"N": {"number": 0.284, "median_distance_angstrom": 1.444}, "O": {"number": 2.716, "median_distance_angstrom": 1.37}}, "N": {"B": {"number": 1.05, "median_distance_angstrom": 1.444}, "Si": {"number": 1.35, "median_distance_angstrom": 1.707}, "Zr": {"number": 0.5, "median_distance_angstrom": 2.194}}, "O": {"B": {"number": 0.545, "median_distance_angstrom": 1.37}, "Si": {"number": 1.108, "median_distance_angstrom": 1.622}, "Zr": {"number": 0.499, "median_distance_angstrom": 2.049}}, "Si": {"N": {"number": 0.248, "median_distance_angstrom": 1.707}, "O": {"number": 3.752, "median_distance_angstrom": 1.622}}, "Zr": {"N": {"number": 0.286, "median_distance_angstrom": 2.194}, "O": {"number": 5.257, "median_distance_angstrom": 2.049}}}, "spectrum": {"note": "Near and below the gap it includes the defect states that so fast a quench leaves.", "photon_energy_ev": [4.5, 5.0, 5.5, 6.0, 6.5, 7.0, 7.5, 8.0, 8.5], "epsilon_2": [0.0, 0.002, 0.088, 0.098, 0.301, 0.713, 1.228, 1.461, 1.417]}, "notes_on_the_results": {"remarks": ["Cell 2 gave no elastic constants. They came out unstable, which this method's noise can cause.", "Cell 3 gave no elastic constants. They came out unstable, which this method's noise can cause.", "HSE06's highest filled and lowest empty levels at Γ, which may be a defect's, lie 4.46, 4.82, 5.03, 4.95 eV apart in the cells. It puts the six levels on each side of the gap 1.17 eV further apart, on average, than r²SCAN does.", "Tauc's line is fitted to the cells' mean r²SCAN spectrum of independent electrons, raised by that much, where α is 30,000 to 200,000 cm⁻¹. α first reaches 10,000 cm⁻¹ at 5.40 eV and 100,000 cm⁻¹ at 6.85 eV.", "The cells' own indices are 1.626, 1.630, 1.622, 1.585, and those cells' mean density is 2.699 g/cm³."]}, "run_times": ["melt and quench on the learned potential PET-MAD-S 1.6 (with VASP's single points, to correct its pressure), 6 runs (98 to 103 atoms): 3,060 to 5,364 s each on 4 vCPUs (AMD EPYC, Intel Xeon).", "r²SCAN+rVV10 relaxation in VASP, 6 runs (98 to 103 atoms): 266 to 481 s each on 16 vCPUs (AMD EPYC, Intel Xeon).", "r²SCAN response to a field in VASP, 4 runs (98 to 103 atoms): 816 to 2,800 s each on 16 vCPUs (AMD EPYC, Intel Xeon).", "r²SCAN+rVV10 force constants in VASP, 4 runs (98 to 103 atoms): 631 to 832 s each on 16 vCPUs (AMD EPYC).", "r²SCAN+rVV10 elastic constants in VASP, 4 runs (98 to 103 atoms): 970 to 1,304 s each on 16 vCPUs (AMD EPYC).", "HSE06 levels in VASP, 4 runs (98 to 103 atoms): 112 to 208 s each on 16 vCPUs (AMD EPYC, Intel Xeon).", "r²SCAN optical spectrum in VASP, 4 runs (98 to 103 atoms): 534 to 1,585 s each on 16 vCPUs (AMD EPYC).", "r²SCAN response to a field in VASP (again, by damped steps, as the Born charges had missed their sum rule), 2 runs (98 to 103 atoms): 1,244 to 2,448 s each on 16 vCPUs (AMD EPYC, Intel Xeon).", "r²SCAN+rVV10 elastic constants in VASP, with no result, 2 runs: 772 to 781 s each on 16 vCPUs (AMD EPYC)."]}